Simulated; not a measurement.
{"formula": "NdTe2", "space_group": "P4/nmm", "property": "orbital make-up of the electronic states", "method": {"name": "r²SCAN+rVV10, with Löwdin's projections of the states", "program": "our DFT code", "known_error": "In our tests on 61 crystals, our DFT code and VASP agreed within 0.05 eV on a centre and 1 point on a share nine times in ten, but another choice of orbitals often changes a share by 10 to 60% of itself, and typically moves a centre by 0.1 eV, or by 0.3 for an early metal's d and 0.7 for a metal's p."}, "notes": ["Our DFT code projects the states on free atoms' orbitals, made orthogonal by Löwdin's method, and our own script averages over energy, so counts and shares are approximate.", "A shell's centre is the mean energy of the middle 80% of its filled states, over all its element's atoms, and its marks are the means around their 10% and 90% points. Its count includes its share of the bonds, so a formally empty shell has one too.", "Energies are from the Fermi level, and states are counted down to −17 eV. A shell may have gaps between its marks, so its centre is a mean and needn't be a level. Weight in a distant band can pull a mark far out, and the centre too.", "Densities of states are of both spins, and are converged to about 5%, except beside narrow peaks and in dips. Those at the Fermi level are averaged over about 0.1 eV, so beside a steep edge they take in its tail.", "The rest of the states lies in shells that aren't named, such as most elements' outer s, or in no orbital, as between the atoms. Most metals' empty p shells aren't projected on, so their neighbours' counts and shares take in part of that weight.", "The d shell of Nd is wide enough to take in part of the neighbours' states, so its weight in the filled states and at the Fermi level can be too high.", "These states are calculated without spin–orbit coupling, which would split Te 5p.", "The remaining notes are on the crystal's structure and ground state.", "Nd is calculated as trivalent, with its 4f electrons held in the core, so their moment and levels are left out. Its PAW file is pslibrary's, regenerated with an added f projector that was set by agreement with VASP.", "The ground state's values with spin–orbit coupling are our DFT code's without it, plus the changes that VASP finds in r²SCAN, since our DFT code can't add it with our PAW files that hold 4f electrons in the core."], "values": {"filled_shells": {"Nd 5d": {"electrons_per_atom": 2.0, "centre_eV": null, "lower_mark_eV": null, "upper_mark_eV": -1.7}, "Te 5s": {"electrons_per_atom": 1.8, "centre_eV": -11.52, "lower_mark_eV": -13.0, "upper_mark_eV": -9.1}, "Te 5p": {"electrons_per_atom": 4.4, "centre_eV": -3.17, "lower_mark_eV": -5.3, "upper_mark_eV": -1.4}}, "states_at_the_fermi_level_per_eV_per_atom": 0.18, "mean_states_per_eV_per_atom_in_ranges_from_the_fermi_level": {"−1.5 to 0 eV": 0.27, "−0.3 to 0 eV": 0.16, "0 to 0.3 eV": 0.19, "0 to 1.5 eV": 0.32}, "shares_at_the_fermi_level_percent": {"Te 5p": 68, "Nd 5d": 24, "Te 5s": 4, "the rest": 4}, "states_at_the_fermi_level_per_eV_per_atom_of_its_element": {"Nd 5d": 0.13, "Te 5s": 0.011, "Te 5p": 0.19}}, "structure": {"origin_choice": 2, "cell": {"a": 4.498, "c": 9.087}, "sites": [["Nd", "2c", 0.25, 0.25, 0.2711], ["Te", "2a", 0.75, 0.25, 0], ["Te", "2c", 0.25, 0.25, 0.6305]], "relaxed_in": "r²SCAN+rVV10", "starting_structure": "a calculated one from the Materials Project"}, "ground_state": {"method": "r²SCAN+rVV10", "program": "our DFT code", "energy_above_hull_meV_per_atom": 12, "magnetic_order_without_4f_moments": "none"}, "notes_on_the_results": {"notes": ["Part of Nd 5d lies far down, among the s bands, which pull its lower mark down to −9.6 eV, and can pull its centre too, which comes out at −3.50 eV, so neither is given as a value.", "Within 1.5 eV of the Fermi level the density of states, per eV and atom and averaged over about 0.1 eV, is highest (0.84) at the upper end of that range. Within 1.5 eV of the Fermi level it is lowest (0.16) at −0.35 eV."]}, "run_times": {"this_property": ["Our DFT code, r²SCAN+rVV10 single point with density of states (6 atoms, 256 k-points, 1,800-point k-mesh for the density of states): 17 s on 16 vCPUs (AMD EPYC)."]}}